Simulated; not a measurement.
{"formula": "MoN2F4", "space_group": "P-1", "property": "magnetic ground state among collinear orders", "method": {"name": "r²SCAN+U+rVV10 (U = 2.7 eV on Mo)", "program": "dft", "known_error": "On oxides and halides with a U in our tests, it told rightly whether a magnet has a net moment or is an antiferromagnet in 158 of 184, missed measured ordered moments by 0.3 μB on average, and gave an order to 10 of 11 that really have none. Its competing phases and elements may have used one too. Put on one zero, their energies agreed within 0.13 meV per atom in nine of ten, but about one magnetic run in fifty ended in another state."}, "notes": ["The moments are spins alone, and a site's is that within a sphere whose radius is about 0.4 of its atom's shortest bond. That holds only a third to three quarters of a 4d or 5d ion's spin."], "caution": "Some of these results are doubtful; see the notes after them.", "structure": {"cell": {"a": 3.276, "b": 4.461, "c": 8.276, "alpha": 114.96, "beta": 91.38, "gamma": 91.27}, "sites": [["Mo", "1a", 0, 0, 0], ["N", "2i", 0.5389, 0.1103, 0.4897], ["F", "2i", -0.0034, 0.7877, 0.1535], ["F", "2i", 0.4999, 0.7358, 0.8681]], "relaxed_in": "r²SCAN+U+rVV10 (U = 2.7 eV on Mo)", "starting_structure": "a calculated one from the Alexandria database"}, "values": {"magnetic_order": "antiferromagnetic", "kind_of_order_is_decided_in_this_method": true, "net_moment_μB_per_formula_unit": 0.0, "site_moments_μB": {"Mo": [1.03, -1.03]}, "list_of_orders": [{"order": "the ground state's order (spins opposed in none of the Mo–Mo pairs at 3.27 Å, all at 4.47 Å and half at 7.56 Å)", "energy_meV_per_magnetic_atom": -1.9}, {"order": "spins opposed in none of the Mo–Mo pairs at 3.27 Å, all at 4.47 Å and none at 7.56 Å", "energy_meV_per_magnetic_atom": -1.9}, {"order": "spins opposed in none of the Mo–Mo pairs at 3.27 Å, all at 4.47 Å and all at 7.56 Å", "energy_meV_per_magnetic_atom": -1.9}, {"order": "parallel spins", "energy_meV_per_magnetic_atom": 0}, {"order": "spins opposed in all of the Mo–Mo pairs at 3.27 Å, all at 4.47 Å and none at 7.56 Å", "energy_meV_per_magnetic_atom": 13.2}]}, "ground_state": {"method": "r²SCAN+U+rVV10", "program": "dft", "energy_above_hull_meV_per_atom": 70}, "notes_on_the_results": {"notes": ["By their coarse meshes of k-points, the list's energies can be several meV off.", "Spins are parallel out to 3.28 Å, and opposed in all of the Mo–Mo pairs at 4.46 Å and in all at 5.48 Å.", "This is the lowest state found from 16 collinear starts. The list's distances and energies, per Mo, are from rougher runs with fewer k-points, on the structure relaxed from parallel spins. With the two compared states relaxed and with the full k-points, this state lies 1.9 meV per Mo below parallel spins. The list leaves out further states, from 0.0 up.", "The electrons with a U may settle in several states, and this is the lowest that a search found in this cell.", "The gap in r²SCAN+U+rVV10 may be too narrow, but a U on Mo or W can also open a gap in a crystal that is really a metal.", "A U works against bonds between atoms of Mo or W, and favours moments in their place: in our tests with r²SCAN, it removed the pairs of MoO₂'s measured structure, and took the real La₂Mo₂O₇ from 9 to 67 meV per atom above the hull. Here such atoms have moments and lie near enough to bond, so those moments, the structure and any gap may be false, and the crystal may seem more stable than it is."]}}